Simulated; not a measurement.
{"formula": "PaRuP", "space_group": "P-6m2", "property": "Mössbauer parameters", "of": {"nucleus": "99Ru"}, "method": {"name": "r²SCAN", "program": "dft", "known_error": "In our tests its isomer shifts missed 11 measured ones by 0.06 mm/s on average, of a range of 1.9."}, "notes": ["The parameters are for atoms at rest. Velocities are for the γ ray of 89.4 keV. The coupling is eQVzz, for the excited level's tabulated quadrupole moment Q of +231 mb (Stone, IAEA, INDC(NDS)-0833, 2021).", "The isomer shift is against Ru metal, from the density at the nucleus by a straight line that is fitted to the measured shifts of 11 sites. Four of those are complex ions, which we calculated in salts of our own choice. We haven't compared this nucleus's calculated couplings with measured ones.", "Spin–orbit coupling is left out, which can move the gradients at and beside Pa. In our tests it moved some heavy elements' by next to nothing, and Bi's in Bi₂Se₃ by over half.", "The remaining notes are on the crystal's structure and ground state.", "Few compounds of Pa have been made, so a missing competing phase is likelier than usual.", "DFT can miss strong correlation in the 5f bands of protactinium, so the real states at the Fermi level may be quite different."], "structure": {"cell": {"a": 4.161, "c": 3.595}, "sites": [["Pa", "1a", 0, 0, 0], ["Ru", "1d", "1/3", "2/3", 0.5], ["P", "1f", "2/3", "1/3", 0.5]], "relaxed_in": "r²SCAN", "starting_structure": "a calculated one from the Alexandria database"}, "values": {"sites": {"Ru": {"isomer_shift_mm_per_s": -0.14, "quadrupole_coupling_mm_per_s": 1.73, "Vzz_1e21_V_per_m2": 22.3, "asymmetry": 0, "Vzz_axis": "along c"}}}, "ground_state": {"method": "r²SCAN", "program": "dft", "energy_above_hull_meV_per_atom": 11, "magnetic_order": "none"}, "notes_on_the_results": {"notes": ["By Löwdin's projections, Ru's d orbitals hold 7.35 electrons, and dxy + dx²−y² − (dxz + dyz)/2 − dz² is −0.08, with z along the axis of Vzz. These counts move charge from anions to cations, so they compare only between sites with like neighbours, and to about 0.03 electron. A positive imbalance makes Vzz more positive, but uneven p orbitals, which aren't counted, often outweigh it."]}, "run_times": {"this_property": ["r²SCAN single point with electric field gradients (3 atoms, 22,599 k-points): 51 s on 16 vCPUs (Intel Xeon).", "r²SCAN single point with electric field gradients (3 atoms, 9,200 k-points): 67 s on 4 vCPUs (Intel Xeon).", "r²SCAN single point (3 atoms, 4,608 k-points): 28 s on 4 vCPUs (Intel Xeon).", "Together these used 20 vCPU-minutes."]}}